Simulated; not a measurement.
{"formula": "CaAs2S4", "space_group": "P1", "property": "infrared spectrum", "method": {"name": "r²SCAN+rVV10, from the harmonic vibrations at Γ and the Born charges, with the response to a field in r²SCAN", "program": "dft", "known_error": "In our tests of r²SCAN on 200 measured infrared and Raman lines of 41 crystals, half of the frequencies were within 1.6% and nine in ten within 7%, soft ones worst, but no intensity was compared with a measurement."}, "notes": ["By symmetry, the optical modes are 18A, seen in both Raman and infrared spectra.", "Only a few kinds of bond are examined in naming a mode's motion, so it may also stretch others.", "The lines are at their harmonic, transverse frequencies. Stability away from Γ wasn't calculated. Intensities are areas, averaged over directions and for a mole of the formula as it's written. A relative one has the largest as 100. Only the main shares of the kinetic energy are given.", "The remaining notes are on the crystal's structure and ground state.", "The gap in r²SCAN+rVV10 is typically 20 to 30% too narrow, by our tests."], "structure": {"cell": {"a": 5.497, "b": 5.642, "c": 5.742, "alpha": 103.72, "beta": 107.04, "gamma": 91.25}, "sites": [["Ca", "1a", 0, 0, 0], ["As", "1a", 0.2275, 0.7159, 0.5678], ["As", "1a", 0.5769, 0.5596, 0.1315], ["S", "1a", 0.1615, 0.0894, 0.5517], ["S", "1a", 0.5259, 0.9359, 0.0791], ["S", "1a", 0.638, 0.6235, 0.5507], ["S", "1a", 0.9973, 0.5243, 0.1238]], "relaxed_in": "r²SCAN+rVV10", "starting_structure": "a calculated one from the Alexandria database"}, "values": {"infrared_active_lines": 18, "strongest_line_cm-1": 272, "its_intensity_km_per_mol": 777, "total_intensity_km_per_mol": 2869, "highest_polar_longitudinal_frequency_cm-1": 431, "lines": [{"frequency_cm-1": 71, "symmetry": "A", "relative_intensity": 47, "raman_active": true, "kinetic_energy": "As 48%, S 43%"}, {"frequency_cm-1": 101, "symmetry": "A", "relative_intensity": 4, "raman_active": true, "kinetic_energy": "S 46%, Ca 27%, As 26%"}, {"frequency_cm-1": 107, "symmetry": "A", "relative_intensity": 2, "raman_active": true, "kinetic_energy": "Ca 52%, S 24%, As 23%"}, {"frequency_cm-1": 115, "symmetry": "A", "relative_intensity": 11, "raman_active": true, "kinetic_energy": "As 60%, S 33%"}, {"frequency_cm-1": 121, "symmetry": "A", "relative_intensity": 6, "raman_active": true, "kinetic_energy": "S 45%, As 29%, Ca 26%"}, {"frequency_cm-1": 128, "symmetry": "A", "relative_intensity": 5, "raman_active": true, "kinetic_energy": "S 67%, As 25%"}, {"frequency_cm-1": 134, "symmetry": "A", "relative_intensity": 12, "raman_active": true, "kinetic_energy": "Ca 54%, S 25%, As 21%"}, {"frequency_cm-1": 172, "symmetry": "A", "relative_intensity": 3, "raman_active": true, "kinetic_energy": "S 48%, As 48%"}, {"frequency_cm-1": 184, "symmetry": "A", "relative_intensity": 37, "raman_active": true, "kinetic_energy": "S 78%"}, {"frequency_cm-1": 198, "symmetry": "A", "relative_intensity": 2, "raman_active": true, "kinetic_energy": "S 76%"}, {"frequency_cm-1": 242, "symmetry": "A", "relative_intensity": 31, "raman_active": true, "kinetic_energy": "S 74%, As 18%", "motion": "stretches As–S"}, {"frequency_cm-1": 257, "symmetry": "A", "relative_intensity": 21, "raman_active": true, "kinetic_energy": "S 74%"}, {"frequency_cm-1": 272, "symmetry": "A", "relative_intensity": 100, "raman_active": true, "kinetic_energy": "S 67%, As 27%", "motion": "stretches As–S"}, {"frequency_cm-1": 286, "symmetry": "A", "relative_intensity": 4, "raman_active": true, "kinetic_energy": "S 72%, As 15%", "motion": "stretches As–S"}, {"frequency_cm-1": 291, "symmetry": "A", "relative_intensity": 10, "raman_active": true, "kinetic_energy": "S 83%", "motion": "stretches As–S"}, {"frequency_cm-1": 338, "symmetry": "A", "relative_intensity": 28, "raman_active": true, "kinetic_energy": "S 73%, As 26%", "motion": "stretches As–S"}, {"frequency_cm-1": 374, "symmetry": "A", "relative_intensity": 21, "raman_active": true, "kinetic_energy": "S 76%, As 24%", "motion": "stretches As–S"}, {"frequency_cm-1": 413, "symmetry": "A", "relative_intensity": 26, "raman_active": true, "kinetic_energy": "S 74%, As 26%", "motion": "stretches As–S"}]}, "ground_state": {"method": "r²SCAN+rVV10", "program": "dft", "energy_above_hull_meV_per_atom": 77, "magnetic_order": "none"}, "notes_on_the_results": {"notes": ["The Born charges, as means over directions and each element's atoms, are 2.61 for Ca, 2.58 for As and −1.94 for S. A line's dipole needn't follow from the mean Born charges, since their principal values run from 0.91 to 4.56 for As and from −3.71 to −0.43 for S."]}, "run_times": {"this_property": ["r²SCAN+rVV10 finite-difference Γ-point phonons with their ground state (7 atoms, 144 k-points): 3.5 min on 16 vCPUs (Intel Xeon).", "r²SCAN DFPT permittivity and Born charges with their ground state (7 atoms, 144 k-points, 336-point k-mesh for the density and further k-points of its own for the field's response): 2.2 min on 16 vCPUs (Intel Xeon).", "Together these used 90 vCPU-minutes."]}}